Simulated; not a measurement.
{"formula": "Co2Mn0.75V0.25Al", "space_group": "Fm-3m", "property": "random alloy", "of": {"alloy": "Co2Mn1-xVxAl", "x": 0.25}, "method": {"name": "r²SCAN on a special quasirandom cell of 64 atoms, at 0 K and without the entropy of mixing", "program": "The DFT code, and icet 4.0 for the arrangement", "known_error": "We have no test on such alloys, and in our tests on eight alloys of two metals, the mixing energy missed the measured or fitted one by 17 meV per atom on average, and by 48 in Cu–Au."}, "notes": ["Those differ slightly, which adds to the error of any difference between the runs, and can by itself fail a check.", "In our tests on metals, r²SCAN made strong magnets' moments 14% too large on average, and gave moments to many that have no magnetic order, which can also shift a mixing energy.", "The cell holds only 4 V atoms, so it is a rough stand-in for a random alloy.", "The distances are means over each shared site's 8 nearest atoms.", "Our list of phases has no other structure of this formula, so none was compared.", "r²SCAN puts the magnetic metals Cr, Fe and Co too low in energy beside many of their compounds, so one that has been made can seem unstable, most of all where that element is among its competing phases. In our tests, the formation energies of CoSb, Co₂P, Zr₂Co, HfCo₂, FeGe, FeSi and Cr₃Si lay about 0.1 to 0.2 eV per atom above measured ones, but those of Pt's alloys with Cr or Fe (CrPt₃, FePt, FePt₃ and Fe₃Pt) lay about as far below."], "structure": {"cell": {"a": 5.682}, "sites": [["Co", "8c", 0.25, 0.25, 0.25], [{"Mn": 0.75, "V": 0.25}, "4a", 0, 0, 0], ["Al", "4b", 0.5, 0.5, 0.5]], "relaxed_in": "r²SCAN", "starting_structure": "one between the relaxed Co2MnAl and Co2VAl, both begun in the structure of Co2MnAl, which is a calculated one from the Materials Project"}, "values": {"mixing_energy_meV_per_atom": -24.5, "interaction_parameter_eV_per_shared_site": -0.522, "formation_energy_eV_per_atom": -0.401, "net_spin_moment_μB_per_atom": 0.88, "mean_sizes_of_spin_moments_in_atomic_spheres_μB": {"Co": 0.9, "Mn": 3.04, "V": 0.6, "Al": 0.08}, "density_g_per_cm3": 7.2, "volume_Å3_per_atom": 11.46, "volume_above_vegards_law_percent": 0.3, "mean_nearest_neighbour_distances_Å": {"Co–Mn": 2.47, "Co–V": 2.43}}, "ground_state": {"method": "r²SCAN", "program": "dft", "energy_above_hull_meV_per_atom": 0}, "notes_on_the_results": {"notes": ["Among measured and predicted phases the hull is of CoAl (Pm-3m), Co2VAl (Fm-3m), MnCo2 (Cmmm) and Mn2Co (I4/mmm), and lies 5 meV per atom below the end members in this structure, from which the mixing energy is taken. The alloy lies below that hull.", "The mixing energy takes the end members on the cell's own k-points, and would be −24.5 meV per atom with them on their usual meshes. In our tests on small cells of metals, the k-points left errors of up to 4 meV per atom in the mixing energy.", "The cell's spins were started in the ferromagnetic order that was found for Co2MnAl, but any on V as they lie in Co2VAl. No other start was tried, so a lower state may exist, and a real alloy's spins may be disordered. The mixing energy is taken from each end member's own lowest state, which for Co2VAl is ferromagnetic.", "Of its spins, 4 of the 4 on V ended against the net moment, and none had turned over.", "The structure is the supercell's average, in Co2MnAl's symmetry, and the atoms lie up to 0.06 Å from its sites. A learned potential took the relaxation's first steps, and DFT finished it.", "The formation energy is relative to ferromagnetic fcc Co (lower in r²SCAN than its usual form), antiferromagnetic δ-Mn (lower in r²SCAN than its usual form), bcc V and fcc Al."]}, "run_times": {"this_property": ["r²SCAN single point, 19 runs: from 4 s (4 atoms, 6×6×6 k-mesh, spin-polarised) to 28 s (16 atoms, 256 k-points, spin-polarised, light settings) on 4 vCPUs (AMD EPYC), summing to 3.6 min.", "r²SCAN single point, 4 runs (spin-polarised): from 10 s (16 atoms, 256 k-points, light settings) to 9.8 min (64 atoms, 5×5×5 k-mesh) on 16 vCPUs (AMD EPYC), summing to 10 min.", "r²SCAN relaxation, 2 runs (4 atoms, spin-polarised): 8 s (9×9×9 k-mesh, 4 steps) and 9 s (1,024 k-points, 5 steps) on 4 vCPUs (AMD EPYC).", "r²SCAN relaxation, 10 runs (spin-polarised): from 7 s (8 atoms, 500 k-points, 6 steps) to 9.8 min (64 atoms, 4×4×4 k-mesh, 4 steps) on 16 vCPUs (AMD EPYC), summing to 12 min.", "r²SCAN single point, 4 runs (spin-polarised, light settings): from 9 s (4 atoms, 1,024 k-points) to 1.7 min (8 atoms, 512 k-points) on 4 vCPUs (AMD EPYC), summing to 2.4 min.", "r²SCAN single point with band energies, 4 runs (4 atoms, 17×17×17 k-mesh, spin-polarised): from 11 s (bands at 5 k-points) to 15 s (bands at 145 k-points) on 4 vCPUs (AMD EPYC), summing to 51 s.", "The learned potential PET-OMat, first guess at the structure, which DFT may not use (4 atoms): 8 s on 4 vCPUs (Intel Xeon).", "The learned potential PET-OMat, relaxations of the shaken end members, with the choice of their supercell (64 atoms): 13 s on 4 vCPUs (Intel Xeon).", "icet and the learned potential PET-OMat, search for a special quasirandom structure, and its relaxation to start DFT from (64 atoms): 15 s on 4 vCPUs (Intel Xeon).", "Together these used 6.4 vCPU-hours.", "Its runs, timed or not, include those on its pure end members."]}}